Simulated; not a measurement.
{"material": "amorphous In₈₅Sn₁₀Ga₅ oxide", "family": "amorphous oxide semiconductors", "design": {"base": "In", "second": "Sn", "second_percent": 10, "third": "Ga", "third_percent": 5, "fourth": null, "fourth_percent": 0}, "nominal_atomic_percent": {"Ga": 1.96, "In": 33.33, "O": 60.78, "Sn": 3.92}, "method": "One cell of this glass, which learned potentials quenched from the melt and DFT then relaxed. One cell's values scatter about the glass's. Springs kept the hot anions from pairing. So fast a quench leaves more disorder than a real glass has, and the composition may really crystallise or unmix. VASP then calculated the cells in r²SCAN+rVV10 at one k-point, without spin. A cell counts as relaxed if no force is over 0.15 eV/Å. A learned potential proposes how the ions follow a strain or a field, and directions in which it slides are pinned. That can leave one cell's modulus a fifth too high. The moduli are Voigt's averages, an upper bound. Neighbours are counted within 1.32 times the cation's usual distance to its three nearest anions, and their means are over the cations. The mean bond length averages each kind of bond's median. The formation energy is from the elements' crystals and molecules, whose runs had their own cutoff and k-meshes, with no correction. The electrons' responses are plain r²SCAN's. ε∞ is from our DFT code, by perturbation theory on a 3×3×3 mesh, with the cells as VASP had relaxed them. The ions' part of κ is VASP's, with Born charges from a finite field at one k-point. The spectrum is VASP's, of independent electrons on a 3×3×3 mesh, with the empty bands raised by HSE06's shift. Tauc's line is fitted where α is 30,000 to 200,000 per cm, and no gap is given where it ends well below the cells' lowest transitions. The index is at 633 nm, from our DFT code's ε∞, with that spectrum's dispersion.", "check_against_measurements": {"summary": "Against measurements on dense films and bulk glasses of oxides and oxynitrides, this method's mean error, and its root-mean-square error in a change, were: density 1% low and 5% (45 cases); Young's modulus 18% low and 21% (29 cases); index 1% high and 3% (34 cases); dielectric constant κ 3% low and 37% (76 cases); Tauc gap 13% low and 23% (31 cases, and 1 with no value). Over amorphous materials of all sorts, they were 1% high and 2% for 50 bond lengths, and 1% high and 13% for 53 coordination numbers. No formation energy or thermal conductivity was compared. Those cases had ε∞ from VASP's finite field at one k-point, so the index and κ with our DFT code's ε∞ haven't been compared with measurements.", "properties": {"density": {"bar": "met", "least_change_taken_as_resolved": "12%"}, "Young's modulus": {"bar": "missed, with an error in a change of 21% (23% among films), against a bar of 11% and 64% for predicting no change", "least_change_taken_as_resolved": "26%"}, "refractive index": {"bar": "missed, with an error in a change of 4.1% among films, against a bar of 3.5% and 19% for predicting no change", "least_change_taken_as_resolved": "7%"}, "dielectric constant κ": {"bar": "missed, with an error in a change of 37% (45% among films), against a bar of 15% and 90% for predicting no change", "least_change_taken_as_resolved": "57%"}, "mean bond length": {"bar": "missed, with an error in a change of 2.7% among films, against a bar of 2% and 22% for predicting no change", "least_change_taken_as_resolved": "4%"}, "mean coordination number": {"bar": "missed, with an error in a change of 13% (15% among films), against a bar of 10% and 69% for predicting no change", "least_change_taken_as_resolved": "17%"}}}, "atoms_in_the_cell": {"Ga": 2, "In": 34, "O": 62, "Sn": 4}, "density_g_per_cm3": 6.972, "youngs_modulus_gpa": 126.264, "mean_coordination": 5.75, "mean_bond_length_angstrom": 2.156, "formation_energy_ev_per_atom": -1.82, "static_dielectric_constant": 16.29, "refractive_index": 2.195, "bulk_modulus_gpa": 119.993, "shear_modulus_gpa": 47.66, "electronic_dielectric_constant": 4.523, "hse06_gap_between_levels_at_gamma_ev": 2.223, "failures": [], "structure_from_the_learned_potential": {"cubic_cell_side_angstrom": 10.951, "positions_angstrom": {"Ga": [[9.769, 7.914, 6.265], [1.712, 1.387, 6.525]], "In": [[4.909, 3.123, 7.88], [1.26, 9.43, 7.67], [0.587, 2.913, 3.32], [8.199, 9.871, 1.503], [4.926, 8.456, 2.768], [3.425, 0.637, 9.801], [8.271, 3.8, 9.894], [5.563, 8.839, 9.9], [7.05, 2.206, 5.043], [2.152, 8.158, 4.839], [1.626, 5.053, 5.445], [4.245, 7.403, 7.442], [7.023, 9.684, 6.423], [2.748, 5.977, 2.395], [9.546, 0.611, 7.512], [2.245, 10.781, 2.372], [6.15, 4.095, 2.157], [9.932, 3.483, 6.651], [7.066, 0.9, 9.719], [4.933, 5.523, 5.052], [5.635, 0.751, 1.872], [5.07, 5.294, 10.271], [10.083, 10.789, 4.47], [1.735, 3.502, 8.692], [2.199, 8.258, 10.848], [10.807, 7.881, 2.465], [10.858, 6.155, 8.751], [9.077, 8.942, 9.453], [8.818, 4.823, 3.949], [0.097, 0.763, 10.571], [8.071, 6.81, 0.645], [3.069, 3.064, 0.778], [7.584, 5.609, 7.25], [4.321, 10.824, 6.843]], "O": [[5.196, 3.335, 5.725], [9.193, 4.746, 8.198], [0.931, 6.743, 1.111], [9.039, 6.53, 2.619], [5.261, 2.383, 3.208], [0.713, 4.85, 7.293], [1.354, 10.233, 0.59], [4.39, 7.05, 9.486], [10.637, 10.37, 8.93], [1.67, 2.791, 5.119], [4.297, 4.733, 1.318], [6.366, 8.785, 4.579], [9.484, 5.613, 10.606], [7.988, 4.033, 5.818], [5.451, 9.207, 7.741], [9.239, 9.111, 3.327], [10.411, 1.199, 2.831], [3.665, 9.586, 10.08], [7.758, 3.127, 3.191], [1.805, 1.953, 10.306], [6.443, 10.404, 0.187], [8.324, 2.09, 8.593], [1.09, 9.422, 3.484], [7.227, 2.48, 0.447], [7.309, 7.779, 9.9], [3.299, 5.878, 6.421], [1.128, 4.949, 10.005], [1.201, 6.535, 3.856], [9.059, 1.466, 5.609], [9.322, 7.441, 7.994], [6.59, 5.711, 3.637], [2.471, 0.178, 7.96], [10.096, 2.835, 0.013], [3.213, 0.743, 5.309], [3.762, 3.793, 9.653], [4.251, 10.366, 2.688], [4.351, 1.5, 0.484], [0.234, 2.134, 7.681], [10.622, 4.262, 4.799], [3.11, 8.943, 6.499], [7.584, 0.564, 2.635], [2.971, 2.674, 7.286], [3.572, 7.633, 1.341], [0.476, 10.923, 6.115], [9.058, 9.595, 6.02], [9.917, 3.93, 2.244], [6.386, 4.425, 8.705], [7.911, 10.339, 8.381], [9.121, 0.42, 0.324], [3.897, 7.193, 4.003], [2.453, 1.865, 2.692], [3.342, 4.501, 3.998], [6.142, 0.534, 5.91], [1.132, 7.884, 9.122], [5.181, 1.131, 8.615], [5.991, 6.601, 6.536], [6.868, 5.133, 0.451], [9.49, 8.484, 0.553], [8.712, 6.725, 5.345], [0.602, 7.924, 6.282], [6.857, 8.152, 1.959], [1.583, 4.172, 1.805]], "Sn": [[0.005, 4.734, 0.678], [7.714, 7.603, 3.791], [3.636, 2.5, 4.426], [8.845, 2.051, 1.686]]}}, "structure_relaxed_by_dft": {"cubic_cell_side_angstrom": 10.948, "positions_angstrom": {"Ga": [[9.773, 7.913, 6.263], [1.71, 1.379, 6.518]], "In": [[4.91, 3.13, 7.869], [1.271, 9.418, 7.67], [0.587, 2.926, 3.324], [8.196, 9.871, 1.502], [4.923, 8.462, 2.79], [3.431, 0.645, 9.788], [8.275, 3.803, 9.879], [5.555, 8.836, 9.909], [7.052, 2.202, 5.044], [2.147, 8.172, 4.829], [1.622, 5.061, 5.456], [4.24, 7.409, 7.442], [7.023, 9.667, 6.431], [2.75, 5.975, 2.399], [9.55, 0.594, 7.5], [2.24, 10.788, 2.37], [6.14, 4.108, 2.167], [9.921, 3.473, 6.659], [7.066, 0.9, 9.699], [4.932, 5.52, 5.065], [5.64, 0.76, 1.859], [5.069, 5.292, 10.264], [10.085, 10.783, 4.457], [1.735, 3.486, 8.694], [2.206, 8.253, 10.849], [10.799, 7.881, 2.451], [10.866, 6.152, 8.738], [9.078, 8.931, 9.456], [8.815, 4.827, 3.957], [0.1, 0.751, 10.563], [8.061, 6.803, 0.646], [3.064, 3.065, 0.785], [7.585, 5.624, 7.246], [4.323, 10.825, 6.837]], "O": [[5.2, 3.329, 5.714], [9.195, 4.756, 8.189], [0.93, 6.741, 1.1], [9.04, 6.522, 2.623], [5.25, 2.388, 3.196], [0.718, 4.833, 7.298], [1.329, 10.206, 0.607], [4.375, 7.049, 9.491], [10.643, 10.353, 8.927], [1.662, 2.785, 5.119], [4.293, 4.741, 1.316], [6.366, 8.787, 4.585], [9.483, 5.624, 10.597], [7.973, 4.034, 5.822], [5.45, 9.207, 7.751], [9.231, 9.107, 3.332], [10.409, 1.206, 2.829], [3.659, 9.593, 10.089], [7.754, 3.132, 3.19], [1.799, 1.943, 10.312], [6.446, 10.402, 0.188], [8.34, 2.091, 8.579], [1.075, 9.436, 3.489], [7.219, 2.469, 0.438], [7.303, 7.771, 9.893], [3.306, 5.855, 6.446], [1.126, 4.941, 10.001], [1.192, 6.542, 3.851], [9.061, 1.461, 5.596], [9.315, 7.439, 7.994], [6.579, 5.72, 3.64], [2.473, 0.174, 7.956], [10.09, 2.847, 0.007], [3.218, 0.734, 5.293], [3.762, 3.783, 9.646], [4.249, 10.368, 2.667], [4.349, 1.507, 0.478], [0.234, 2.118, 7.679], [10.614, 4.265, 4.811], [3.116, 8.945, 6.486], [7.59, 0.568, 2.641], [2.975, 2.669, 7.281], [3.579, 7.632, 1.352], [0.479, 10.895, 6.109], [9.06, 9.599, 6.018], [9.913, 3.934, 2.247], [6.384, 4.44, 8.692], [7.916, 10.333, 8.38], [9.123, 0.418, 0.32], [3.893, 7.191, 4.019], [2.45, 1.872, 2.688], [3.334, 4.503, 4.002], [6.151, 0.526, 5.906], [1.151, 7.869, 9.112], [5.189, 1.137, 8.603], [5.99, 6.617, 6.537], [6.87, 5.117, 0.45], [9.486, 8.477, 0.561], [8.696, 6.723, 5.352], [0.616, 7.894, 6.285], [6.852, 8.152, 1.96], [1.581, 4.177, 1.81]], "Sn": [[0.003, 4.747, 0.679], [7.711, 7.604, 3.789], [3.633, 2.501, 4.423], [8.845, 2.06, 1.679]]}}, "run_times": ["r²SCAN response to a field in our DFT code, 4 runs (102 atoms): 28 to 36 s each on one H100."]}